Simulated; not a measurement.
{"formula": "La5Au2Sn", "space_group": "I4/mcm", "property": "magnetic ground state among collinear orders", "method": {"name": "r²SCAN", "program": "dft", "known_error": "On metals with no moment on V to Ni or in an f shell in our tests, it told rightly whether a magnet has a net moment or is an antiferromagnet in 4 of 7, gave moments to 7 of 18 that have no magnetic order, and made weak magnets' moments several times too large. Its competing phases and elements may have used any of our builds. Put on one zero, their energies agreed within 0.13 meV per atom in nine of ten, but about one magnetic run in fifty ended in another state."}, "notes": ["The moments are spins alone, and a site's is that within a sphere whose radius is about 0.4 of its atom's shortest bond.", "A label such as La1 counts that element's sites, in the structure's order.", "The values with spin–orbit coupling rest on a further run, with no atom moved and the spins started along c. All the others leave it out.", "The polarisation is averaged over about 0.1 eV."], "caution": "Some of these results are doubtful; see the notes after them.", "structure": {"cell": {"a": 8.451, "c": 13.936}, "sites": [["La", "4c", 0, 0, 0], ["La", "16l", 0.1587, 0.6587, 0.1444], ["Au", "8h", 0.3655, 0.8655, 0], ["Sn", "4a", 0, 0, 0.25]], "relaxed_in": "r²SCAN", "starting_structure": "a calculated one from the Alexandria database"}, "values": {"magnetic_order": "ferromagnetic", "kind_of_order_is_decided_in_this_method": true, "net_moment_μB_per_formula_unit": 1.16, "magnetisation_T": 0.054, "site_moments_μB": {"La1": -0.05, "La2": 0.11}, "spin_polarisation_at_fermi_level_percent": 2, "with_spin_orbit": {"net_spin_moment_μB_per_formula_unit": 1.05}, "without_it_on_the_same_k_points": {"net_spin_moment_μB_per_formula_unit": 1.03}, "list_of_orders": [{"order": "parallel spins", "energy_meV_per_magnetic_atom": 0}, {"order": "no moments", "energy_meV_per_magnetic_atom": 19.5}]}, "ground_state": {"method": "r²SCAN", "program": "dft", "energy_above_hull_meV_per_atom": 14}, "notes_on_the_results": {"notes": ["By their coarse meshes of k-points, the list's energies can be several meV off.", "DFT often gives a metal weak moments that the real one lacks, so this one's may not be real.", "This is the lowest state found from seven collinear starts. The list's distances and energies, per magnetic atom, are from rougher runs with fewer k-points, on the structure relaxed from parallel spins. With the two compared states relaxed and with the full k-points, the best other state lies 19.7 meV per magnetic atom higher. The atoms that count as magnetic here are 4/5 of the La."]}}